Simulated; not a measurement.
{"formula": "Zn4Mn5Te3O18", "space_group": "C2/c", "property": "orbital make-up of the electronic states", "method": {"name": "r²SCAN+U (U = 1.7 eV on Mn), with Löwdin's projections of the states", "program": "our DFT code", "known_error": "In our tests on eleven compounds of Cr to Ni, VASP's U, which acts on other orbitals than our DFT code's, gave the d states 1 to 9 points more of the valence edge, in one made the lowest empty state another band's, and moved the d states' centre up by up to 0.4 eV and the anion's p down by up to 0.6 in the five where those were compared, while another choice of orbitals often changes a share by 10 to 60% of itself."}, "notes": ["Our DFT code projects the states on free atoms' orbitals, made orthogonal by Löwdin's method, and our own script averages over energy, so counts and shares are approximate.", "A shell's centre is the mean energy of the middle 80% of its filled states, over all its element's atoms, and its marks are the means around their 10% and 90% points. Its count includes its share of the bonds, so a formally empty shell has one too.", "What a shell has below the lowest energy that is counted, as in the 2s bands of N, O and F, is left out, so its count can be short.", "In our tests against measurement (in arXiv:1505.05245 and arXiv:2007.11150), r²SCAN put the d states of Zn and Cd 1.6 to 3.2 eV too high.", "Energies are from the valence-band top, and states are counted down to −12 eV, or −17 for Zn 3d and Te 5s. A shell may have gaps between its marks, so its centre is a mean and needn't be a level. Weight in a distant band can pull a mark far out, and the centre too.", "The U lowers the filled states of the shell that it acts on and raises the empty ones, so these figures depend on its size.", "The shares of the highest filled and the lowest empty state are means over any states that are degenerate with them. Those within 0.3 eV can differ, since a flatter band nearby can outweigh that state.", "These states are calculated without spin–orbit coupling, which would split Te 5p.", "The remaining notes are on the crystal's structure and ground state.", "In our tests on oxides of divalent Mn or Ni, the gap in r²SCAN with a U was mostly too narrow, by up to 1.8 eV.", "r²SCAN+U can choose the wrong magnetic order, or give one to a crystal that really has none."], "caution": "Some of these results are doubtful; see the notes after them.", "structure": {"cell": {"a": 15.109, "b": 8.926, "c": 10.547, "beta": 92.43}, "sites": [["Zn", "8f", 0.0271, 0.3513, 0.054], ["Zn", "8f", 0.2037, 0.1445, 0.9257], ["Mn", "4e", 0, 0.8006, 0.25], ["Mn", "8f", 0.1408, 0.1365, 0.253], ["Mn", "8f", 0.1592, 0.2738, 0.5562], ["Te", "4a", 0, 0, 0], ["Te", "8f", 0.1634, 0.4981, 0.3052], ["O", "8f", 0.0715, 0.0294, 0.6519], ["O", "8f", 0.0755, 0.1629, 0.9444], ["O", "8f", 0.0668, 0.159, 0.4242], ["O", "8f", 0.0792, 0.4898, 0.4403], ["O", "8f", 0.1019, 0.3479, 0.2052], ["O", "8f", 0.1016, 0.3455, 0.7172], ["O", "8f", 0.2247, 0.3371, 0.3902], ["O", "8f", 0.2402, 0.3548, 0.8968], ["O", "8f", 0.2517, 0.4869, 0.6745]], "relaxed_in": "r²SCAN+U (U = 1.7 eV on Mn)", "starting_structure": "a calculated one from the Materials Project"}, "values": {"filled_shells": {"Zn 3d": {"electrons_per_atom": 9.9, "centre_eV": -5.71, "lower_mark_eV": -6.8, "upper_mark_eV": -3.6}, "Mn 3d": {"electrons_per_atom": 5.2, "centre_eV": -2.46, "lower_mark_eV": -4.9, "upper_mark_eV": -0.6}, "Te 5s": {"electrons_per_atom": 0.7, "centre_eV": -10.98, "lower_mark_eV": -11.3, "upper_mark_eV": -8.3}, "Te 5p": {"electrons_per_atom": 1.2, "centre_eV": -6.89, "lower_mark_eV": -7.8, "upper_mark_eV": -3.9}, "O 2p": {"electrons_per_atom": 5.2, "centre_eV": -4.04, "lower_mark_eV": -7.2, "upper_mark_eV": -1.7}}, "shares_within_0.3_eV_of_the_valence_band_top_percent": {"Mn 3d": 52, "O 2p": 41, "Te 5p": 1, "the rest": 5}, "shares_within_0.3_eV_of_the_conduction_band_bottom_percent": {"O 2p": 20, "Te 5s": 16, "Mn 3d": 2, "the rest": 61}, "shares_of_the_highest_filled_state_percent": {"Mn 3d": 55, "O 2p": 38, "Te 5p": 1, "Te 5s": 1, "the rest": 5}, "shares_of_the_lowest_empty_state_percent": {"O 2p": 16, "Te 5s": 16, "Mn 3d": 2, "the rest": 65}}, "ground_state": {"method": "r²SCAN+U", "program": "our DFT code", "energy_above_hull_meV_per_atom": 24, "magnetic_order": "antiferromagnetic"}, "notes_on_the_results": {"notes": ["The rest of the states lies in shells that aren't named, such as most elements' outer s, or in no orbital, as between the atoms. At the conduction-band bottom it is so large that the named shells are a poor description. Most metals' empty p shells aren't projected on, so their neighbours' counts and shares take in part of that weight."]}, "run_times": {"this_property": ["Our DFT code, r²SCAN+U single point with density of states (60 atoms, 48 k-points, 384-point k-mesh for the density of states, spin-polarised): 21 min on 16 vCPUs (AMD EPYC)."]}}